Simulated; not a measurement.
{"series": "Knocking atoms off hydroxylated monoclinic HfO₂(-111), with 2.3 terminal OH and 2.3 bridging OH per nm², then modified (added HCl: 1 in the cell, or 0.8 per nm²), along the normal", "what_changes": "the kicked atoms", "about": "These values are gathered from the members' own records, and the series may have further members that aren't given here. A pair of members is compared in the methods that have both. The methods disagree on it if two put it in opposite orders, each by more than any stated margin, and it's otherwise too close to tell if one is within that margin. Signs are counted likewise. A percentage is null where the mean size is within the margin. Agreement between methods doesn't show that they're right.", "quantities": [{"quantity": "the least kick that takes it off, in eV", "methods_and_checks": ["Molecular dynamics in r²SCAN in VASP, on few k-points, with each threshold found to within 3%. Where surfaces are compared, each has one site, chosen for its few bonds to the host, and beside a foreign atom if any is. It needn't be the easiest site. A group's atoms all get the same velocity, and the threshold for a recoil of just one of them could be quite different. A sample was searched again in other functionals. Three thresholds in r²SCAN were checked against electron-beam damage. A threshold's largest part is the energy to free an atom, which was checked by 24 elements' cohesive energies, without zero-point or spin–orbit terms. In r²SCAN those are a mean of 0.36 eV (6%) off, and the differences between elements 0.51 eV (25%), of which 94% have the right sign. The three thresholds meet the marks that were set beforehand, and those differences miss theirs, of 20%. Neither check has a surface of this sort, so it's unchecked."], "members": [{"member": "Cl from atom 126, with 1 bond to Hf", "note": "Its own record lists doubts.", "r²SCAN": 6.03}, {"member": "HfCl from atom 105, with 6 bonds to O", "note": "HfClO(OH) leaves. Its own record lists doubts.", "r²SCAN": 14.5}, {"member": "H₂O from atom 120, with 1 bond to Hf", "note": "Its own record lists doubts.", "r²SCAN": 1.62}]}, {"quantity": "the frozen removal energy, in eV", "methods_and_checks": ["In VASP, on few k-points. The energy to take the kicked atoms far away with every atom frozen, theirs and the slab's, as single points on the r²SCAN structure. The slab and the free atoms are each neutral, and each the lowest that a few starting spins led to. The other methods start from r²SCAN's electronic states, and only rVV10 has long-range dispersion. Nothing relaxes, so it's more than a desorption energy. It can't be measured."], "members": [{"member": "Cl from atom 126, with 1 bond to Hf", "note": "Its own record lists doubts.", "r²SCAN": 5.5, "r²SCAN+rVV10": 5.6, "PBEsol": 5.61, "RPBE": 5.08, "HSE06": 5.42}, {"member": "HfCl from atom 105, with 6 bonds to O", "note": "Its own record lists doubts.", "r²SCAN": 21.45, "r²SCAN+rVV10": 21.89, "PBEsol": 21.14, "RPBE": 18.76, "HSE06": 21.63}, {"member": "H₂O from atom 120, with 1 bond to Hf", "note": "Its own record lists doubts.", "r²SCAN": 1.82, "r²SCAN+rVV10": 1.96, "PBEsol": 1.8, "RPBE": 1.17, "HSE06": 1.67}], "agreement": {"margin": 0.1, "all methods": {"on_each_member's_sign": {"agree": 3, "disagree": 0}, "on_each_pair's_order": {"agree": 3, "disagree": 0}}, "r²SCAN+rVV10 against r²SCAN": {"on_each_member's_sign": {"agree": 3, "disagree": 0}, "on_each_pair's_order": {"agree": 3, "disagree": 0}, "mean_difference": 0.227, "mean_absolute_difference_as_percent_of_the_mean_size": 2.4, "mean_absolute_difference_in_changes_between_members_as_percent_of_their_mean_size": 1.7}, "PBEsol against r²SCAN": {"on_each_member's_sign": {"agree": 3, "disagree": 0}, "on_each_pair's_order": {"agree": 3, "disagree": 0}, "mean_difference": -0.0733, "mean_absolute_difference_as_percent_of_the_mean_size": 1.5, "mean_absolute_difference_in_changes_between_members_as_percent_of_their_mean_size": 2.1}, "RPBE against r²SCAN": {"on_each_member's_sign": {"agree": 3, "disagree": 0}, "on_each_pair's_order": {"agree": 3, "disagree": 0}, "mean_difference": -1.25, "mean_absolute_difference_as_percent_of_the_mean_size": 13.1, "mean_absolute_difference_in_changes_between_members_as_percent_of_their_mean_size": 11.6}, "HSE06 against r²SCAN": {"on_each_member's_sign": {"agree": 3, "disagree": 0}, "on_each_pair's_order": {"agree": 3, "disagree": 0}, "mean_difference": -0.0167, "mean_absolute_difference_as_percent_of_the_mean_size": 1.4, "mean_absolute_difference_in_changes_between_members_as_percent_of_their_mean_size": 1.7}}}]}